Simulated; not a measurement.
{"property": "capture of carriers at a defect's level", "host": "wurtzite GaN", "formula": "GaN", "space_group": "P6_3mc", "defect": "Ag on a site of Ga", "symbol": "Ag_Ga", "level": "(+1/0)", "series": ["Capture at the levels of Ag_Ga in wurtzite GaN", "Capture at the (+1/0) level of Ag_Ga in wurtzite GaN, alone and with a neighbouring defect", "Capture at the (+1/0) level of defects on a site of Ga in wurtzite GaN", "Capture at the (+1/0) level of Ag on a cation's site, in several hosts"], "method": "Every value is calculated by DFT, and not measured, in our plane-wave PAW DFT code. Each is under its method's name: the screened hybrid HSE06; DD-r²SCAN, which is r²SCAN with a share of 1/ε∞ = 0.184 of unscreened exact exchange; the middle-range hybrid HISS; or plain r²SCAN, whose gap is too narrow. The cell has 156 sites, on r²SCAN's lattice, with one mean-value k-point and smooth cutoffs centred on 480 eV (HSE06 and HISS) and 510 eV (DD-r²SCAN and r²SCAN). Each charge's start came from a search of many sites, shapes and spins in r²SCAN and HSE06. HSE06 relaxed those starts. To find two states that a downhill path joins, one charge's structure is then given the other charge and relaxed. Each method relaxed both states at those spins, and followed each along the line through the minima, with closed shells kept unpolarised. Lower electronic states were searched for at both minima's structures, and not at the other points. The points take a looser SCF tolerance than the default, which moved a test's energy by under 0.2 meV. Where the carrier leaves its orbital on the defect, the difference of the two curves is extended as a straight line. Levels have Kumagai and Oba's correction (Phys. Rev. B 89, 195205), and count from that method's own band edges. The ions beyond the cell are added, as a second vibration that a point charge displaces, to the relaxation energies, Huang–Rhys factors, light, barriers and cross-sections. Cross-sections follow Alkauskas, Yan and Van de Walle (Phys. Rev. B 90, 075202), on each method's anharmonic curves. All take HSE06's electron–phonon coupling with the bands within 26 meV of the edge, uncorrected for the cell's charge, and a point charge's Sommerfeld factor at HSE06's harmonic mean mass. That analysis is by our own code. There is no spin–orbit coupling, dispersion term, vibrational entropy or narrowing of the gap by vibrations.", "lab_check": {"result": "This kind missed most of the marks that were set before it was compared with measurements. Only its levels passed. The figures are HSE06's, mostly for Si, Ge and GaN, and no gate oxide or silicon nitride was checked.", "levels": "Passed in HSE06 and DD-r²SCAN, and missed in the other two. 55 of 57 were found, and missed by 0.13 eV on average (10% of the gap), and by up to 0.67. DD-r²SCAN's missed by 0.13, HISS's by 0.18 and r²SCAN's by 0.28. Differences within a host missed by 0.14 eV, which is 90% of their mean size, though those over 0.2 eV had the right sign in 93% of pairs. The only three in oxides (Ga₂O₃ and ZnO) were all about 0.4 eV too shallow (34 to 71% of their depth). HSE06's gaps of GaN and AlN are 8% too narrow, and the other hybrids' 5 to 16% too wide. Oxides' gaps may be further off.", "relaxation_energies": "Missed. 20 were too large by 0.17 eV on average (53% of the measured mean), as an offset and not a factor, and the other hybrids' were larger still. In GaN about 0.07 eV of that comes from how the measured ones are defined. Changes within a host were good to 28%, and those over 0.1 eV had the right sign in 96% of pairs. Ten phonon energies were 37% too low, largely as they leave out the ions beyond the cell.", "light": "Missed. All 16 energies were too low, by 0.45 eV on average (17%; DD-r²SCAN's missed by 12% and HISS's by 11%) and by up to 1.3 in ZnO, though changes over 0.2 eV within a host all had the right sign. Ten widths in GaN were within 11% on average, but their order was unreliable.", "cross_sections": "Missed badly. 30 of 44 got a value. The 16 that release under three times their relaxation energy were off by a median factor of 10, and by up to 10⁵. The other 14 were off by a median factor of about 6,000, and by up to 10¹⁰ or more, nearly all too low, as were all 7 at attractive centres.", "barriers": "Missed. The cross-sections' own had a value for only 11, which missed by 0.02 eV on average, or as much as their size. Of the 16 classical barriers on the curves, 8 were under 0.1 eV, and the rest were 0.12 to 2.3 eV. So a high barrier or a small cross-section here doesn't show that the real capture is slow."}, "known_error": "A random sample, of 69 levels of 25 defects, was repeated in HSE06 in a cell about twice as large, at one k-point. In gaps over 2 eV the levels moved by 0.3% of the gap on average, the relaxation energies by 1.5% of their mean and the barriers by 5% of theirs. In narrower gaps those were 1.3%, 7% and 27%, the last mostly in a few cases. Cross-sections typically moved under twofold, but at worst by over 10⁵ (in Ge). By the later, fuller set of those repeats, about one in nine distances between the minima, and one in seven Huang–Rhys factors, moved by 10% or more. Searching 26 crossings in all coordinates changed their barriers by about 20% of their mean, and lowered 5 by over 0.1 eV. In a small cell, VASP's HSE06 repeated 172 sums of the two relaxation energies to 0.3% of their mean in the wider gaps, and to 0.5% in the narrower. In one more it ended in another electronic state, and was 55% higher. A barrier that rests on an extended curve is rough. Searching 47 defects again, with three times the random moves, found a state that was over 0.1 eV lower at 5 of their 154 stable charges (3%), all in oxides.", "definitions": "Q is the mass-weighted distance along the straight line from the higher charge's minimum (x = 0) to the lower's (x = 1). A charge's relaxation energy is its energy at the other's structure above its own minimum. Its phonon energy is from the cell's curvature along Q about that minimum, and its Huang–Rhys factor counts the phonons in its relaxation. A barrier on the curves is the least classical energy at which the two states meet, with the carrier at its band's edge. Tunnelling or a crossing off the line can make a real activation energy far lower, and a repulsive centre's field adds to it. Marcus's is (released − λ)²/4λ, for the mean relaxation energy λ, where the two are within twofold. A capture is inverted if it releases more than the final charge's relaxation energy. Light's energies are vertical ones, between the level and that band's edge. They're given where they lie in the gap and both charges keep the carrier on the defect, and don't show that it glows. A width is at half height, for a Gaussian. It takes one vibration along the line for all those in the cell, and so is narrower than they would give wherever soft and stiff ones both take part. A cross-section is for direct capture by many phonons alone, into one final structure, and is the coefficient over √(3kT/m), with the density-of-states mass. It leaves out capture through excited or hydrogen-like states, other vibrations, Auger capture and light, so a real one can be far larger. The carrier is taken to be in its band, though many oxides trap holes by themselves. A host's atom between the sites, with an empty site beside it, has sometimes just swung aside by about 1 Å, with its bonds whole. A small v is a vacancy.", "band_gap_eV": {"HSE06": 3.21, "DD-r²SCAN": 3.69, "HISS": 4.06, "r²SCAN": 2.36}, "level_above_valence_band_eV": {"HSE06": 0.67, "DD-r²SCAN": 0.93, "HISS": 0.97, "r²SCAN": 0.29}, "distance_between_the_minima_u½Å": {"HSE06": 1.3, "DD-r²SCAN": 1.3, "HISS": 1.36, "r²SCAN": 1.4}, "longest_move_of_an_atom_Å": {"HSE06": 0.08, "DD-r²SCAN": 0.07, "HISS": 0.06, "r²SCAN": 0.08}, "part_of_each_relaxation_energy_from_ions_beyond_the_cell_eV": 0.14, "states": [{"charge": 1, "net_spin_μB": 3, "structure_in_HSE06": "One Ag lies on a 4-fold site of Ga, with 4 N at 2.14 Å.", "relaxation_energy_eV": {"HSE06": 0.35, "DD-r²SCAN": 0.36, "HISS": 0.4, "r²SCAN": 0.31}, "phonon_energy_meV": {"HSE06": 32, "DD-r²SCAN": 33, "HISS": 34, "r²SCAN": 27}, "Huang_Rhys_factor": {"HSE06": 8.2, "DD-r²SCAN": 8.4, "HISS": 9.3, "r²SCAN": 7.9}}, {"charge": 0, "net_spin_μB": 2, "structure_in_HSE06": "One Ag lies on a 4-fold site of Ga, with 4 N at 2.16 Å.", "relaxation_energy_eV": {"HSE06": 0.38, "DD-r²SCAN": 0.38, "HISS": 0.42, "r²SCAN": 0.33}, "phonon_energy_meV": {"HSE06": 34, "DD-r²SCAN": 35, "HISS": 36, "r²SCAN": 29}, "Huang_Rhys_factor": {"HSE06": 8.3, "DD-r²SCAN": 8.5, "HISS": 9.3, "r²SCAN": 8.0}}], "electron_capture": {"reaction": "Ag_Ga(+1) + e⁻ → Ag_Ga(0)", "centre": "attractive", "energy_released_eV": {"HSE06": 2.55, "DD-r²SCAN": 2.76, "HISS": 3.09, "r²SCAN": 2.08}, "barrier_rests_on_an_extended_curve_in": "HSE06, DD-r²SCAN, HISS and r²SCAN", "barrier_on_the_curves_eV": {"HSE06": "over 2.5", "DD-r²SCAN": "over 2.5", "HISS": "over 2.5"}, "Marcus's_barrier_eV": {"HSE06": "over 2.5", "DD-r²SCAN": "over 2.5", "HISS": "over 2.5", "r²SCAN": 2.4}, "emitted_light_eV": {"HSE06": 2.17, "DD-r²SCAN": 2.38, "HISS": 2.66, "r²SCAN": 1.75}, "its_width_at_0_K_eV": {"HSE06": 0.34, "DD-r²SCAN": 0.35, "HISS": 0.36, "r²SCAN": 0.32}, "absorbed_light_that_frees_the_carrier_eV": {"HSE06": 2.9, "DD-r²SCAN": 3.13, "HISS": 3.49}, "doubts_on_the_cross_section": "In HSE06 the capture releases over three times its relaxation energy, where one vibration gives far too little, and other routes usually take over. An attractive centre often captures much faster through its hydrogen-like states.", "direct_multiphonon_cross_section_at_300_K_cm²": {"HSE06": "under 1e-24", "DD-r²SCAN": "under 1e-24", "HISS": "under 1e-24", "r²SCAN": "under 1e-24"}, "in_HSE06": {"coupling_eV_per_u½Å": 0.0082, "coupling_taken_at": "Ag_Ga(0)", "Sommerfeld_factor_at_300_K": 7.4}}, "hole_capture": {"reaction": "Ag_Ga(0) + h⁺ → Ag_Ga(+1)", "centre": "neutral", "energy_released_eV": {"HSE06": 0.67, "DD-r²SCAN": 0.93, "HISS": 0.97, "r²SCAN": 0.29}, "barrier_on_the_curves_eV": {"HSE06": 0.08, "r²SCAN": 0.0}, "Marcus's_barrier_eV": {"HSE06": 0.06, "DD-r²SCAN": 0.2, "HISS": 0.19, "r²SCAN": 0.0}, "emitted_light_eV": {"HSE06": 0.31, "DD-r²SCAN": 0.56, "HISS": 0.57}, "its_width_at_0_K_eV": {"DD-r²SCAN": 0.33, "HISS": 0.35}, "absorbed_light_that_frees_the_carrier_eV": {"HSE06": 1.04, "DD-r²SCAN": 1.31, "HISS": 1.39, "r²SCAN": 0.62}, "direct_multiphonon_cross_section_at_300_K_cm²": {"HSE06": 2.8e-15, "DD-r²SCAN": 1.6e-16, "HISS": 2.1e-16, "r²SCAN": 1.4e-14}, "its_range_among_the_hybrids_in_decades": 1.2, "in_HSE06": {"coupling_eV_per_u½Å": 0.04, "coupling_taken_at": "Ag_Ga(+1)", "Sommerfeld_factor_at_300_K": 1.0, "coefficient_at_300_K_cm³_per_s": 2.9e-08, "cross_section_cm²": {"150 K": 3e-15, "450 K": 3.1e-15}, "its_activation_energy_near_300_K_eV": 0.0}}, "agreement_between_methods": {"the_level_lies": {"in the gap's lower half": "HSE06, DD-r²SCAN, HISS and r²SCAN"}, "the_lower_barrier_on_the_curves_is": {"the hole's": "HSE06, DD-r²SCAN, HISS and r²SCAN"}, "the_electron's_capture_is": {"inverted": "HSE06, DD-r²SCAN, HISS and r²SCAN"}, "the_hole's_capture_is": {"inverted": "HSE06, DD-r²SCAN and HISS", "not inverted": "r²SCAN"}, "range_of_λ_among_the_hybrids_as_percent_of_its_mean": 12}, "atoms_in_HSE06": {"orbital_that_takes_the_carrier": "By Löwdin's projections at x = 0.5 and one k-point, which can make like atoms differ, it has 42% on N2 (mostly p), 16% on Ag1 (mostly d), 7% on N4 (mostly p) and 6% on N3 (mostly p), and 4% on the half of the atoms that is furthest from the defect.", "bonds_and_near_distances_that_change_most_Å_from_+1_to_0": ["Ga2–N2 1.955 → 1.897", "Ga1–N2 1.945 → 1.888", "N2–Ga3 1.944 → 1.888", "N4–Ga5 1.947 → 1.913", "Ga4–N3 1.945 → 1.914", "N5–Ga2 1.943 → 1.970"], "columns": "atom | place at x = 0, in Å from the defect's middle | move to x = 1, in Å | moments at x = 0 and 1, in μB | Bader charges likewise", "nearest_atoms": ["Ag1 | 0.00 0.00 0.00 | -0.05 -0.03 -0.02 | 0.60 0.49 | 0.74 0.69", "N1 | 0.00 0.00 2.14 | 0.02 0.01 0.00 | 0.44 0.37 | -1.39 -1.43", "N2 | -1.75 -1.01 -0.70 | -0.06 -0.04 -0.02 | 0.45 0.03 | -1.38 -1.64", "N3 | 1.75 -1.01 -0.70 | 0.01 0.03 0.02 | 0.46 0.37 | -1.38 -1.43", "N4 | 0.00 2.02 -0.70 | 0.03 0.00 0.02 | 0.46 0.37 | -1.38 -1.43", "N5 | 0.00 0.00 -3.22 | -0.01 -0.01 0.00 | 0.02 0.01 | -1.67 -1.68", "Ga1 | -1.60 -2.81 0.02 | -0.03 0.03 -0.03 | 0.02 0.01 | 1.69 1.69", "Ga2 | -1.61 -0.93 -2.65 | -0.02 -0.01 0.04 | 0.02 0.01 | 1.70 1.69", "Ga3 | -3.24 0.02 0.02 | 0.01 -0.04 -0.03 | 0.02 0.01 | 1.69 1.69", "Ga4 | 3.24 0.02 0.02 | 0.00 0.00 0.00 | 0.02 0.01 | 1.69 1.70", "Ga5 | 1.64 2.79 0.02 | 0.00 0.00 0.00 | 0.02 0.01 | 1.69 1.70"]}, "curves_in_HSE06": {"columns": "x | Q in u½Å | the cell's energy in eV above its own minimum, of Ag_Ga(+1) | of Ag_Ga(0). Brackets mark a point that the curve leaves out, as one charge's electrons are changing their state there or before it, and a dash one that wasn't obtained.", "points": ["-3.67 | -4.79 | 2.587 | –", "-2.66 | -3.46 | 1.390 | –", "-1.72 | -2.24 | 0.592 | –", "-0.82 | -1.06 | 0.137 | (0.537)", "0.00 | 0.00 | 0.000 | 0.233", "0.25 | 0.33 | 0.013 | 0.132", "0.50 | 0.65 | 0.052 | 0.059", "0.75 | 0.98 | 0.118 | 0.015", "1.00 | 1.30 | 0.211 | 0.000", "1.77 | 2.30 | 0.660 | 0.145", "2.55 | 3.33 | (1.348) | 0.609", "3.33 | 4.34 | – | 1.409", "4.13 | 5.39 | – | 2.610"]}, "host_crystal": {"primitive_cell_Å": ["3.1839 0.0000 0.0000", "-1.5920 2.7574 0.0000", "0.0000 0.0000 5.1846"], "supercell_matrix": [[3, -1, 1], [-2, -3, 2], [1, -2, -2]], "nearest_image_Å": 12.6, "means_over_directions_in_r²SCAN": {"optical_permittivity": 5.43, "static_permittivity": 9.95, "mean_longitudinal_optical_phonon_meV": 91}, "masses_of_one_band_and_valley_in_HSE06": {"electron": {"density_of_states": 0.2, "harmonic_mean": 0.2}, "hole": {"density_of_states": 1.4, "harmonic_mean": 0.51}}}, "run_times": ["HSE06 relaxation and search for lower electronic states in our DFT code, 3 runs (156 atoms): 20 to 50 s each on one H200.", "HSE06 in our DFT code: both charges' relaxations, the points of both curves, and the searches for lower electronic states (156 atoms): 209 s on one H200.", "HSE06 relaxation of the perfect supercell, and band edges in the primitive cell, in our DFT code (156 atoms): 19 s on one H200.", "HSE06 electron–phonon couplings with the band edges in our DFT code (156 atoms): 135 s on one H200.", "DD-r²SCAN in our DFT code: both charges' relaxations, the points of both curves, and the searches for lower electronic states (156 atoms): 245 s on one H200.", "DD-r²SCAN relaxation of the perfect supercell, and band edges in the primitive cell, in our DFT code (156 atoms): 17 s on one H200.", "HISS in our DFT code: both charges' relaxations, the points of both curves, and the searches for lower electronic states (156 atoms): 297 s on one H200.", "HISS relaxation of the perfect supercell, and band edges in the primitive cell, in our DFT code (156 atoms): 28 s on one H200.", "r²SCAN in our DFT code: both charges' relaxations, the points of both curves, and the searches for lower electronic states (156 atoms): 883 s on 32 vCPUs (Intel Xeon).", "r²SCAN relaxation of the perfect supercell, and band edges in the primitive cell, in our DFT code (156 atoms): 12 s on one H200."]}